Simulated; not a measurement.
{"formula": "Y3Pt5Si", "space_group": "Imma", "property": "optical response and colour of a metal", "method": {"name": "r²SCAN", "program": "dft", "known_error": "In our tests on 21 metals, its reflectance near 633 nm missed the measured one by 4 percentage points in the median, but by 19 to 28 in copper, TiN and AuAl₂, and in an earlier test by 38 in VN."}, "notes": ["The spectrum is that of independent particles, without local fields or spin–orbit coupling. The free electrons' damping isn't calculated, but taken as 0.1 eV. The transitions between bands are smeared by 0.1 eV, and their lifetimes, which would smooth peaks and dips, are left out.", "A reflectance is a flat surface's at normal incidence, and the colour is that of its mirror reflection in daylight. They and ε are means over polarisations. The film is free-standing and has that mean ε, and the sunlight is AM1.5G. The sphere is far smaller than the wavelength, and a value for a range is a mean over photon energy.", "The lowest plasmon is taken as the first energy at which ε₁ rises through zero with an ε₂ under 2, or under 5 if that zero is sharp. The strongest peak of energy loss can lie far higher. Over 8 eV ε₁ often grazes zero, so the plasmon can be many eV wide, and another zero could have counted. Its energy hasn't been tested against measurement."], "structure": {"cell": {"a": 7.284, "b": 12.563, "c": 7.429}, "sites": [["Y", "4e", 0, 0.25, 0.6406], ["Y", "8h", 0, 0.0504, 0.2792], ["Pt", "4c", 0.25, 0.25, 0.25], ["Pt", "16j", 0.2055, 0.107, 0.9371], ["Si", "4e", 0, 0.25, 0.0344]], "relaxed_in": "r²SCAN", "starting_structure": "a guess, made by putting other elements into another crystal's structure, and relaxing or resizing it with learned potentials"}, "values": {"unscreened_plasma_energy_of_free_electrons_eV": 3.23, "least_unscreened_plasma_energy_over_polarisations_eV": 2.61, "polarisation_of_plasmon_and_onset": "along a", "lowest_plasmon_eV": 13.72, "interband_onset_eV": null, "reflectance_percent": {"450 nm": 43, "550 nm": 48, "633 nm": 52, "650 nm": 53}, "permittivity_at_633_nm": {"ε1": -1.5, "ε2": 16}, "interband_ε2": {"0.5 eV": 81, "0.75 eV": 50, "1 eV": 35, "1.25 eV": 27, "1.5 eV": 22, "2 eV": 16, "3 eV": 13, "5 eV": 8.6}, "plasmonic_quality_−ε1/ε2_at_633_nm": 0.09, "colour_CIELAB": {"L*": 75, "a*": 1, "b*": 5, "C*": 5}, "sunlight_absorbed_by_an_opaque_piece_percent": 43, "daylight_through_a_10_nm_film_percent": 30, "width_of_hyperbolic_range_eV": 0.0, "absorption_of_a_small_sphere_in_water_um2_per_um3": {"400 to 700 nm": 18, "700 to 1350 nm": 5.9}, "mean_interband_ε2_from_800_to_2500_nm": 40}, "ground_state": {"method": "r²SCAN", "program": "dft", "energy_above_hull_meV_per_atom": 0, "magnetic_order": "none"}, "notes_on_the_results": {"notes": ["The free electrons' plasma energy is 3.23 eV (4.2 along a, 2.6 along b and 2.6 along c). The plasmon is given for light polarised along a, where the crystal conducts best. That polarisation's ε₁ first rises through zero at 1.57 eV, but with an ε₂ of 19 that is too damped to count as a plasmon. The lowest zero that is sharp, or has little loss, is the plasmon at 13.72 eV.", "For light polarised along a, the ε₂ of the transitions between bands is already over 1 at 0.3 eV, the lowest energy that is looked at, so no onset is given. A clear window, in which it stays under 1 just above the plasmon, is looked for only where the plasmon lies under 5 eV.", "At 633 nm, by axis, ε is 0.72 + 17i along a, −3.1 + 20i along b and −2.1 + 11i along c. Depending on the polarisation, it reflects 51% along a, 56% along b and 49% along c, a contrast of 8 points by the unrounded values.", "The absorption of a small sphere of it in water has no strong, clear peak between 0.5 and 5 eV, but rises to 50 μm² per μm³ by 5 eV. The sphere's plasmon needs ε₁ near −3.5 and a small ε₂.", "From 3.06 eV to 4.52 eV, ε₁ is negative for one polarisation and positive for another, and that is the widest of several such stretches. But to count as hyperbolic it has to be larger in size than ε₂ in both, and no such range is 0.05 eV wide. Within that stretch it comes nearest at 3.94 eV, where ε is 1.7 + 9.8i along a, −1.5 + 8.9i along b and 0.79 + 8.8i along c."]}, "run_times": {"this_property": ["r²SCAN single point with independent-particle optics (18 atoms, 180 k-points, 90-point k-mesh for the optics, 308 bands, k·p interpolation between the k-points): 99 s on 16 vCPUs (AMD EPYC)."]}}